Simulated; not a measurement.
{"formula": "K2GeF6", "space_group": "P-3m1", "property": "point defect", "of": {"defect": "Ge vacancy"}, "method": {"name": "r²SCAN supercell at one k-point, searched from several starting structures in PBEsol, corrected for its size, and set against HSE06's band edges", "program": "VASP 6.6.1, with our DFT code for the band edges and the permittivity, and pydefect 0.10.1 for the correction"}, "notes": ["Charges from +2 to −4 were calculated, in a supercell of 54 atoms whose images lie 9.7 Å apart. There, at one mean-value k-point, away from Γ, VASP relaxed 34 defect structures with PBEsol, and then, with r²SCAN, the best at each charge that the defect held. A relaxation stops, often at its first step in the second functional, once it is predicted to gain under 4 meV more in the first or 8 meV in the second, and that gain is counted. One that runs out of steps may have up to 50 meV left. The size correction (after Kumagai and Oba) uses a static permittivity of 5.7 to 7.5 by axis.", "The remaining notes are on the crystal's structure and ground state.", "The gap of a halide in r²SCAN is typically 25 to 35% too narrow, by our tests."], "caution": "Some of these results are doubtful; see the notes after them.", "values": {"stable_charges": null, "transition_levels": null, "formation_energy_with_fermi_level_at_valence_band_top_eV": null, "formation_energy_with_fermi_level_in_mid_gap_eV": null}, "structure": {"cell": {"a": 5.61, "c": 4.614}, "sites": [["K", "2d", "1/3", "2/3", 0.2991], ["Ge", "1a", 0, 0, 0], ["F", "6i", 0.1539, 0.8461, 0.7805]], "relaxed_in": "r²SCAN", "starting_structure": "a measured one from the Crystallography Open Database"}, "ground_state": {"method": "r²SCAN", "program": "our DFT code", "energy_above_hull_meV_per_atom": 0, "magnetic_order": "none"}, "notes_on_the_results": {"notes": ["The band edges are HSE06's, by our DFT code, 8.7 eV apart. Aligned by the mean electrostatic potential, HSE06's valence-band top lies 1.13 eV below r²SCAN's, and its conduction-band bottom 0.37 eV above r²SCAN's, whose gap is 7.24 eV with the supercell's settings. Unless it is said below, a deep level stays put while those edges move, so its depth changes by that edge's shift.", "The defect's levels aren't settled, since at a charge of 0, −1 and −2 a run didn't finish or didn't settle.", "The study goes on without counting those runs of the defect, so none of the numbers below is settled. As the Fermi level rises through the gap, the defect's charge goes from +2 to 0, then −1, then −3, then −4. (+2/0) isn't settled: at a charge of +1, its electron might trap itself in so polar a crystal, and no distortion that would trap it was calculated. Whatever that state's energy, the charges +2 and 0 cross 1.83 eV above the valence-band top and 6.92 eV below the conduction-band bottom. The charge of 0 may not be stable at all, since the state at a charge of +1 may lie lower. (0/−1) lies 1.84 eV above the valence-band top and 6.90 eV below the conduction-band bottom. (−1/−3) isn't settled: it comes out 4.36 eV above the valence-band top and 4.38 eV below the conduction-band bottom, but would move towards the trapped hole's level by as much as that one is too deep, divided by its change of charge. The crossing (−1/−4) doesn't depend on that, and lies 5.48 eV above the valence-band top. (−3/−4) lies 7.72 eV above the valence-band top and 1.02 eV below the conduction-band bottom: its hole traps itself on a pair of F that were 3.30 Å apart. That comes from the closed shell's own orbital, counted from the band edge, which avoids the self-interaction that spreads such a carrier. This level moves with that edge, so HSE06's shift is no part of its depth.", "At a charge of −4, its 6 nearest F (at first 1.81 Å away) move about 0.5 Å outwards. At a charge of −1, with three unpaired electrons and 98% of the atoms' spin on six F, its 6 nearest F (at first 1.81 Å away) move about 0.1 Å outwards. At a charge of 0, one F atom nearby moves 1.6 Å, into the empty site, and then has 4 F at 1.70 to 1.95 Å. At a charge of +2, one F atom nearby moves 2.4 Å, and then has 1 F at 1.73 Å, while 3 other F atoms move 1.3 to 1.8 Å, and 6 atoms have between them formed 3 F–F bonds of 1.42 to 1.69 Å. At a charge of −3 the defect has the trapped hole. It is shared by two F, which close from 3.30 to 2.04 Å and hold 48% and 46% of its orbital.", "Formation energy, not settled: 3.73 eV with the Fermi level in mid-gap (2.63 eV at the valence-band top and −10.41 eV at the conduction-band bottom), under the conditions of growth that favour the defect most, with a chemical potential, counted from the element at 0 K, of −10.93 eV for Ge, in equilibrium with F₂ gas at 1000 K and 1 bar and solid KF from the Materials Project. Under the conditions that favour it least, it costs 10.93 eV more. Where the energy is below zero, the defect would form until it had moved the Fermi level.", "At a charge of −3 the defect can capture an electron from the conduction-band bottom, which frees 1.02 eV. Its luminescence isn't settled, since its levels aren't, so these numbers are only for information. The atoms then move, by 6.7 amu^½ Å in mass-weighted distance, and give 2.15 eV to phonons, which is more than that, so it gives off no light. Of that relaxation, 0.15 eV is the correction for the cell's size, mostly for the ions' polarisation beyond it. The motion and its forces are only those within the cell. By the forces that set off that motion, the phonons' mean energy is 47 meV, and so the Huang–Rhys factor is 45. The two states' parabolas cross 0.15 eV up, which is the classical barrier to capture without light. Any error in HSE06's gap passes into these energies.", "At a charge of 0, −1 and −2 at least one starting structure didn't settle, or rearranged the whole cell, and is left out. At a charge of −2 or above, the vacancy's holes can bond the anions around it in many ways. So further starting structures brought those anions together, or moved one towards the empty site. The most promising new structures, if any, were also relaxed in r²SCAN, and count where it finds them clearly lower. A still lower one isn't ruled out.", "These further numbers aren't settled. A state at a charge of +1 isn't counted, since this method can't put a further, loosely held hole on the same footing as the trapped first one. If it is counted, then by r²SCAN's own states, at +2, +1, 0, −1, −2, −3 and −4, without the trapped one, (+2/+1) lies 0.30 eV above the valence-band top, and (+1/−1) lies 2.59 eV above the valence-band top.", "Each charge's spin was chosen at a k-point that splits degenerate levels, and in PBEsol unless another came close there, so a higher one may be the true one. At a charge of 0 it has in effect become F on Ge's site beside a vacancy of F. No barrier to that change was calculated, so a plain vacancy may persist, with other levels. Only the nearest neighbours are listed, so longer bonds may be left out."], "on_the_method": {"known_error": "This sort of defect wasn't checked systematically, but donors' levels deeper than 0.1 eV were 0.4 eV from measured ones on average, and anion vacancies' 0.6 eV; formation energies were 0.5 eV off for Schottky and Frenkel pairs, nearly all in halides, and a like calculation of neutral oxygen vacancies was 0.8 eV off."}}, "run_times": {"this_property": ["Our DFT code, r²SCAN single point (9 atoms, 80 k-points): 5 s on 4 vCPUs (AMD EPYC).", "Our DFT code, HSE06 single point with band energies (9 atoms, 48 k-points, bands at 2 k-points): 18 s on 16 vCPUs (AMD EPYC).", "Our DFT code, r²SCAN single point with band energies (9 atoms, 175 k-points, bands at 4 k-points): 7 s on 4 vCPUs (AMD EPYC).", "Our DFT code, r²SCAN DFPT Γ-point phonons, permittivity and Born charges with their ground state (9 atoms, 80 k-points, further k-points of its own for the field's response): 13 s on 16 vCPUs (AMD EPYC).", "pydefect, finite-size charge corrections, 39 runs: 2 to 4 s each on 4 vCPUs, summing to 88 s.", "Its runs, timed or not, include those on the perfect crystal, and any on an element, but not those behind its hull of competing phases."]}}